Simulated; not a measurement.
{"formula": "Cs3Na2SnP3", "space_group": "Cmce", "property": "band gap", "method": {"name": "HSE06, without phonons or spin–orbit coupling, but for the values that name the coupling", "program": "dft", "known_error": "In our tests on 150 semiconductors to which it gave 1 to 4 eV, HSE06 missed the measured gap by 0.3 eV on average, and was up to about 1 eV too narrow in ionic ones."}, "notes": ["The change that spin–orbit coupling makes to the gap is from HSE06 made self-consistent with it.", "Coordinates of k are in the reciprocal axes of the conventional cell."], "structure": {"cell": {"a": 20.296, "b": 6.809, "c": 16.146}, "sites": [["Cs", "8f", 0, 0.2245, 0.1823], ["Cs", "16g", 0.1674, 0.2228, 0.8239], ["Na", "8d", 0.0805, 0, 0], ["Na", "8d", 0.2451, 0, 0], ["Sn", "8d", 0.4121, 0, 0], ["P", "8f", 0, 0.2015, 0.4164], ["P", "16g", 0.1577, 0.2192, 0.5924]], "relaxed_in": "r²SCAN+rVV10", "starting_structure": "a calculated one from the Materials Project"}, "values": {"band_gap_eV": 1.95, "gap_type": "direct", "valence_top_at": "Γ", "conduction_bottom_at": "Γ", "least_direct_gap_eV": 1.95, "band_gap_with_spin_orbit_eV": 1.94, "least_direct_gap_with_spin_orbit_eV": 1.94}, "ground_state": {"method": "r²SCAN+rVV10", "program": "dft", "energy_above_hull_meV_per_atom": 0, "band_gap_eV": 1.54, "band_gap_with_spin_orbit_eV": 1.53, "magnetic_order": "none"}, "notes_on_the_results": {"notes": ["The valence bands are as high at the zone-boundary point k = (1, 0, 0), to within 0.01 eV."]}, "run_times": {"this_property": ["HSE06 single point with band energies, 2 runs (36 atoms): 21 s (5 k-points, bands at 1 k-point) and 45 s (6 k-points, bands at 4 k-points) on 32 vCPUs (AMD EPYC).", "HSE06+SOC single point with band energies (36 atoms, 5 k-points, bands at 1 k-point): 75 s on 32 vCPUs (AMD EPYC).", "Together these used 75 vCPU-minutes."]}}